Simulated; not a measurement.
{"formula": "Ho(CH3ON)2(HCO2)3", "space_group": "C2", "property": "dielectric response", "method": {"name": "r²SCAN perturbation theory, at 0 K", "program": "our DFT code", "known_error": "In our tests against measurements, in r²SCAN, electronic permittivities of main-group and closed-shell compounds were typically 4% too high (65 crystals), and static ones under 20 were 4% off (85, mostly measured at room temperature); in oxides with 4f in the core, three electronic ones were within 7% and four static ones under 30 were 1 to 22% off, but no tested crystal was molecular or hydrogen-bonded."}, "notes": ["Harmonic stretches of bonds to H lie several per cent above the real ones.", "Any group that turns in the real crystal, and would add to the static permittivity, is held here in one orientation.", "The indices and the reflectance, at normal incidence, hold well below the gap and above the vibrations, and the polarisability is by Clausius and Mossotti's relation. A single permittivity is a mean over directions, and the single index and the reflectance follow from the mean electronic permittivity. The principal indices are listed lowest first, and the birefringence is their spread.", "Tensors have x along a and y in the plane of a and b, and a Born tensor is that of the atom at its site's listed position, with a row for each direction of the field. An element's sites are numbered in the structure's order.", "The listed frequencies are harmonic, at Γ and transverse, with each degenerate set given once. Stability away from Γ wasn't calculated.", "The static permittivity is for a cell that keeps its shape, so it leaves out any part from a piezoelectric strain.", "The remaining notes are on the crystal's structure and ground state.", "Another structure of this formula may hold other molecules, as an isomer does, and then isn't a form of the same compound.", "Ho is calculated as trivalent, with its 4f electrons held in the core, so their moment and levels are left out. Its PAW file is pslibrary's, regenerated with an added f projector that was set by agreement with VASP.", "The gap in r²SCAN is usually too narrow, but the 4f levels that are left out, above all Pr's and Tb's, can really lie inside a wide gap, and make the real one narrower still."], "caution": "The crystal's structure or ground state is in some doubt; see the notes after the results.", "structure": {"cell": {"a": 11.24, "b": 7.048, "c": 6.506, "beta": 108.93}, "sites": [["N", "4c", 0.151, 0, 0.9692], ["H", "2a", 0, 0.6039, 0], ["H", "4c", 0.0113, 0.978, 0.681], ["H", "4c", 0.1249, 0.1371, 0.9736], ["H", "4c", 0.1872, 0.148, 0.3881], ["H", "4c", 0.2197, 0.941, 0.0965], ["Ho", "2b", 0, 0.5179, 0.5], ["C", "2a", 0, 0.449, 0], ["C", "4c", 0.0884, 0.9002, 0.7979], ["C", "4c", 0.2386, 0.2195, 0.5421], ["O", "4c", 0.004, 0.3652, 0.831], ["O", "4c", 0.1116, 0.7322, 0.7652], ["O", "4c", 0.1473, 0.6857, 0.3713], ["O", "4c", 0.1755, 0.3309, 0.619]], "relaxed_in": "r²SCAN", "starting_structure": "a measured one from the Crystallography Open Database"}, "values": {"static_permittivity": 6.24, "electronic_permittivity": 2.56, "ionic_permittivity": 3.69, "refractive_index": 1.6, "principal_refractive_indices": [1.573, 1.61, 1.616], "birefringence": 0.043, "reflectance_below_the_gap": 0.053, "electronic_polarisability_Å3_per_formula_unit": 19.9, "static_permittivity_tensor": [[7.28, 0, -0.4], [0, 5.27, 0], [-0.4, 0, 6.19]], "electronic_permittivity_tensor": [[2.49, 0, 0.04], [0, 2.59, 0], [0.04, 0, 2.6]], "born_charges_e": [{"site": "N", "mean": -1.0, "tensor": [[-0.62, -0.01, -0.1], [-0.22, -1.06, -0.66], [-0.26, -0.3, -1.32]]}, {"site": "H1", "mean": 0.05, "tensor": [[0.18, 0, 0.06], [0, -0.14, 0], [0.04, 0, 0.1]]}, {"site": "H2", "mean": 0.02, "tensor": [[0.07, 0.11, -0.1], [0.12, -0.01, 0.1], [-0.11, 0.08, 0]]}, {"site": "H3", "mean": 0.44, "tensor": [[0.44, -0.12, -0.03], [-0.18, 0.66, -0.08], [-0.1, 0.01, 0.23]]}, {"site": "H4", "mean": -0.03, "tensor": [[0.02, -0.01, -0.07], [-0.01, 0.04, -0.17], [-0.05, -0.18, -0.14]]}, {"site": "H5", "mean": 0.49, "tensor": [[0.41, 0.01, 0.09], [0.03, 0.29, -0.16], [0.16, -0.27, 0.79]]}, {"site": "Ho", "mean": 4.16, "tensor": [[4.5, 0, -0.18], [0, 3.93, 0], [-0.02, 0, 4.06]]}, {"site": "C1", "mean": 1.58, "tensor": [[0.63, 0, -0.99], [0, 1.16, 0], [-1.06, 0, 2.96]]}, {"site": "C2", "mean": 1.4, "tensor": [[0.53, -0.15, 0.29], [-0.24, 2.32, 0.86], [0.25, 1.1, 1.35]]}, {"site": "C3", "mean": 1.66, "tensor": [[2.71, -1.12, 0.26], [-1.26, 1.23, 0.46], [0.15, 0.45, 1.05]]}, {"site": "O1", "mean": -1.49, "tensor": [[-0.94, 0.25, 0.61], [0.13, -1.15, 0.07], [0.66, -0.47, -2.39]]}, {"site": "O2", "mean": -1.37, "tensor": [[-0.75, 0.06, -0.1], [0.26, -2.25, -0.47], [-0.01, -0.99, -1.11]]}, {"site": "O3", "mean": -1.41, "tensor": [[-2.38, -0.47, -0.54], [-0.81, -0.94, -0.16], [-0.14, 0.12, -0.91]]}, {"site": "O4", "mean": -1.62, "tensor": [[-2.16, 1.15, 0.25], [1.03, -1.59, -0.34], [-0.04, -0.22, -1.1]]}], "infrared_active_frequencies_cm-1": [75, 92, 101, 102, 116, 118, 120, 126, 139, 142, 150, 155, 171, 171, 176, 183, 189, 207, 210, 210, 219, 224, 241, 244, 253, 255, 264, 269, 278, 286, 630, 632, 632, 679, 769, 783, 797, 832, 835, 1049, 1057, 1058, 1066, 1067, 1139, 1146, 1371, 1371, 1380, 1387, 1390, 1392, 1395, 1401, 1412, 1421, 1562, 1600, 1612, 1616, 1625, 1708, 1728, 2973, 2975, 3039, 3042, 3105, 3370, 3372, 3544, 3548], "permittivity_that_each_adds": [0.33, 0.03, 0.03, 0.1, 0.22, 0.06, 0.02, 0.07, 0.22, 0.0, 0.0, 0.04, 0.68, 0.16, 0.36, 0.22, 0.1, 0.01, 0.08, 0.0, 0.05, 0.11, 0.04, 0.11, 0.05, 0.06, 0.03, 0.01, 0.0, 0.06, 0.09, 0.04, 0.01, 0.0, 0.01, 0.01, 0.01, 0.01, 0.0, 0.0, 0.0, 0.0, 0.0, 0.0, 0.0, 0.0, 0.01, 0.02, 0.0, 0.01, 0.0, 0.0, 0.0, 0.01, 0.0, 0.01, 0.03, 0.0, 0.01, 0.03, 0.04, 0.04, 0.02, 0.0, 0.0, 0.0, 0.0, 0.0, 0.01, 0.0, 0.0, 0.01], "other_optical_frequencies_cm-1": [], "highest_polar_longitudinal_frequency_cm-1": 3560}, "ground_state": {"method": "r²SCAN", "program": "our DFT code", "energy_above_hull_meV_per_atom": 121, "magnetic_order_without_4f_moments": "none"}, "notes_on_the_results": {"notes": ["Of the 3.69 that the ions add to the mean permittivity, 0.68 comes from the vibration at 171 cm⁻¹ (kinetic energy 61% O, 17% Ho and 12% H), 0.36 from that at 176 cm⁻¹ (40% O, 21% C, 19% N and 15% H) and 0.33 from that at 75 cm⁻¹ (48% N, 18% C, 12% H, 11% Ho and 11% O). The polar vibrations' mean frequency, weighted by what each adds and taken over inverse squares, is 145 cm⁻¹.", "The lowest optical vibration's kinetic energy is 48% N, 18% C, 12% H, 11% Ho and 11% O, and the highest one's 91% H.", "The remaining notes are on the crystal's structure and ground state.", "Another structure of this formula, one from the Materials Project in space group C222_1, lies 7 meV per atom below the crystal."]}, "run_times": {"this_property": ["Our DFT code, r²SCAN DFPT Γ-point phonons, permittivity and Born charges with their ground state (25 atoms, 48 k-points): 15 min on 16 vCPUs (Intel Xeon)."]}}